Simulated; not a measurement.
{"formula": "MgP4O11", "space_group": "P2_1/c", "property": "infrared spectrum", "method": {"name": "r²SCAN, from the harmonic vibrations at Γ and the Born charges", "program": "dft", "known_error": "In our tests of r²SCAN on 200 measured infrared and Raman lines of 41 crystals, half of the frequencies were within 1.6% and nine in ten within 7%, soft ones worst, but no intensity was compared with a measurement."}, "notes": ["By symmetry, the optical modes are 48Ag + 48Bg, seen in Raman spectra alone; and 47Au + 46Bu, seen in infrared spectra alone.", "Only a few kinds of bond are examined in naming a mode's motion, so it may also stretch others.", "The lines are at their harmonic, transverse frequencies. Stability away from Γ wasn't calculated. Intensities are areas, averaged over directions and for a mole of the formula as it's written. A relative one has the largest as 100, and is null where symmetry forbids the line. Brackets give the direction of the field that is absorbed. Only the main shares of the kinetic energy are given.", "The remaining notes are on the crystal's structure and ground state.", "The gap in r²SCAN is typically 20 to 30% too narrow, by our tests."], "structure": {"cell": {"a": 5.367, "b": 22.275, "c": 7.466, "beta": 110.93}, "sites": [["Mg", "4e", 0.0012, 0.114, 0.1343], ["P", "4e", 0.306, 0.5712, 0.8062], ["P", "4e", 0.3296, 0.1788, 0.5565], ["P", "4e", 0.3962, 0.5358, 0.2013], ["P", "4e", 0.4018, 0.1947, 0.9704], ["O", "4e", 0.0749, 0.5741, 0.6291], ["O", "4e", 0.095, 0.1559, 0.4023], ["O", "4e", 0.1946, 0.1811, 0.0504], ["O", "4e", 0.2101, 0.5467, 0.3011], ["O", "4e", 0.2281, 0.5448, 0.9723], ["O", "4e", 0.2599, 0.1941, 0.737], ["O", "4e", 0.344, 0.6624, 0.4775], ["O", "4e", 0.3442, 0.066, 0.2529], ["O", "4e", 0.4211, 0.6357, 0.8775], ["O", "4e", 0.4425, 0.0367, 0.7013], ["O", "4e", 0.4714, 0.2343, 0.5058]], "relaxed_in": "r²SCAN", "starting_structure": "a measured one from the Crystallography Open Database"}, "values": {"infrared_active_lines": 93, "strongest_line_cm-1": 927, "its_intensity_km_per_mol": 1916, "total_intensity_km_per_mol": 11391, "highest_polar_longitudinal_frequency_cm-1": 1424, "lines": [{"frequency_cm-1": 35, "symmetry": "Au (∥ b)", "relative_intensity": 0, "raman_active": false, "kinetic_energy": "O 64%, P 29%"}, {"frequency_cm-1": 48, "symmetry": "Ag", "relative_intensity": null, "raman_active": true, "kinetic_energy": "O 59%, P 35%"}, {"frequency_cm-1": 58, "symmetry": "Ag", "relative_intensity": null, "raman_active": true, "kinetic_energy": "O 58%, P 36%"}, {"frequency_cm-1": 59, "symmetry": "Bg", "relative_intensity": null, "raman_active": true, "kinetic_energy": "O 71%, P 24%"}, {"frequency_cm-1": 62, "symmetry": "Au (∥ b)", "relative_intensity": 0, "raman_active": false, "kinetic_energy": "O 63%, P 31%"}, {"frequency_cm-1": 63, "symmetry": "Bg", "relative_intensity": null, "raman_active": true, "kinetic_energy": "O 76%, P 21%"}, {"frequency_cm-1": 65, "symmetry": "Bu (⊥ b)", "relative_intensity": 0, "raman_active": false, "kinetic_energy": "O 83%, P 16%"}, {"frequency_cm-1": 71, "symmetry": "Au (∥ b)", "relative_intensity": 0, "raman_active": false, "kinetic_energy": "O 74%, P 23%"}, {"frequency_cm-1": 74, "symmetry": "Ag", "relative_intensity": null, "raman_active": true, "kinetic_energy": "O 84%, P 16%"}, {"frequency_cm-1": 88, "symmetry": "Ag", "relative_intensity": null, "raman_active": true, "kinetic_energy": "O 72%, P 20%"}, {"frequency_cm-1": 92, "symmetry": "Bg", "relative_intensity": null, "raman_active": true, "kinetic_energy": "O 75%, P 20%"}, {"frequency_cm-1": 101, "symmetry": "Bu (⊥ b)", "relative_intensity": 0, "raman_active": false, "kinetic_energy": "O 71%, P 28%"}, {"frequency_cm-1": 101, "symmetry": "Bg", "relative_intensity": null, "raman_active": true, "kinetic_energy": "O 76%, P 22%"}, {"frequency_cm-1": 102, "symmetry": "Au (∥ b)", "relative_intensity": 0, "raman_active": false, "kinetic_energy": "O 75%, P 25%"}, {"frequency_cm-1": 107, "symmetry": "Bg", "relative_intensity": null, "raman_active": true, "kinetic_energy": "O 72%, P 25%"}, {"frequency_cm-1": 112, "symmetry": "Bu (⊥ b)", "relative_intensity": 0, "raman_active": false, "kinetic_energy": "O 64%, P 33%"}, {"frequency_cm-1": 113, "symmetry": "Ag", "relative_intensity": null, "raman_active": true, "kinetic_energy": "O 78%, P 22%"}, {"frequency_cm-1": 115, "symmetry": "Au (∥ b)", "relative_intensity": 0, "raman_active": false, "kinetic_energy": "O 90%"}, {"frequency_cm-1": 117, "symmetry": "Ag", "relative_intensity": null, "raman_active": true, "kinetic_energy": "O 74%, P 23%"}, {"frequency_cm-1": 119, "symmetry": "Bg", "relative_intensity": null, "raman_active": true, "kinetic_energy": "O 72%, P 25%"}, {"frequency_cm-1": 129, "symmetry": "Bu (⊥ b)", "relative_intensity": 0, "raman_active": false, "kinetic_energy": "O 75%, P 24%"}, {"frequency_cm-1": 131, "symmetry": "Ag", "relative_intensity": null, "raman_active": true, "kinetic_energy": "O 83%, P 17%"}, {"frequency_cm-1": 134, "symmetry": "Au (∥ b)", "relative_intensity": 0, "raman_active": false, "kinetic_energy": "O 85%"}, {"frequency_cm-1": 134, "symmetry": "Bg", "relative_intensity": null, "raman_active": true, "kinetic_energy": "O 84%"}, {"frequency_cm-1": 135, "symmetry": "Bu (⊥ b)", "relative_intensity": 0, "raman_active": false, "kinetic_energy": "O 78%, P 21%"}, {"frequency_cm-1": 139, "symmetry": "Bg", "relative_intensity": null, "raman_active": true, "kinetic_energy": "O 77%, P 21%"}, {"frequency_cm-1": 146, "symmetry": "Ag", "relative_intensity": null, "raman_active": true, "kinetic_energy": "O 79%, P 20%"}, {"frequency_cm-1": 149, "symmetry": "Bu (⊥ b)", "relative_intensity": 0, "raman_active": false, "kinetic_energy": "O 73%, P 24%"}, {"frequency_cm-1": 150, "symmetry": "Au (∥ b)", "relative_intensity": 0, "raman_active": false, "kinetic_energy": "O 76%, P 23%"}, {"frequency_cm-1": 150, "symmetry": "Bg", "relative_intensity": null, "raman_active": true, "kinetic_energy": "O 79%, P 18%"}, {"frequency_cm-1": 168, "symmetry": "Ag", "relative_intensity": null, "raman_active": true, "kinetic_energy": "O 81%"}, {"frequency_cm-1": 169, "symmetry": "Au (∥ b)", "relative_intensity": 0, "raman_active": false, "kinetic_energy": "O 84%"}, {"frequency_cm-1": 171, "symmetry": "Bu (⊥ b)", "relative_intensity": 0, "raman_active": false, "kinetic_energy": "O 91%"}, {"frequency_cm-1": 176, "symmetry": "Bg", "relative_intensity": null, "raman_active": true, "kinetic_energy": "O 84%"}, {"frequency_cm-1": 180, "symmetry": "Bu (⊥ b)", "relative_intensity": 0, "raman_active": false, "kinetic_energy": "O 71%, P 20%"}, {"frequency_cm-1": 181, "symmetry": "Au (∥ b)", "relative_intensity": 0, "raman_active": false, "kinetic_energy": "O 81%, P 18%"}, {"frequency_cm-1": 194, "symmetry": "Ag", "relative_intensity": null, "raman_active": true, "kinetic_energy": "O 82%"}, {"frequency_cm-1": 209, "symmetry": "Bg", "relative_intensity": null, "raman_active": true, "kinetic_energy": "O 74%, P 25%"}, {"frequency_cm-1": 225, "symmetry": "Ag", "relative_intensity": null, "raman_active": true, "kinetic_energy": "O 71%, P 21%"}, {"frequency_cm-1": 230, "symmetry": "Bu (⊥ b)", "relative_intensity": 0, "raman_active": false, "kinetic_energy": "O 83%, P 16%"}, {"frequency_cm-1": 231, "symmetry": "Bg", "relative_intensity": null, "raman_active": true, "kinetic_energy": "O 69%, Mg 16%"}, {"frequency_cm-1": 232, "symmetry": "Au (∥ b)", "relative_intensity": 0, "raman_active": false, "kinetic_energy": "O 76%"}, {"frequency_cm-1": 247, "symmetry": "Au (∥ b)", "relative_intensity": 0, "raman_active": false, "kinetic_energy": "O 81%, P 17%"}, {"frequency_cm-1": 253, "symmetry": "Bu (⊥ b)", "relative_intensity": 0, "raman_active": false, "kinetic_energy": "O 88%"}, {"frequency_cm-1": 257, "symmetry": "Ag", "relative_intensity": null, "raman_active": true, "kinetic_energy": "O 67%, Mg 21%"}, {"frequency_cm-1": 261, "symmetry": "Ag", "relative_intensity": null, "raman_active": true, "kinetic_energy": "O 76%"}, {"frequency_cm-1": 263, "symmetry": "Au (∥ b)", "relative_intensity": 1, "raman_active": false, "kinetic_energy": "Mg 51%, O 39%"}, {"frequency_cm-1": 265, "symmetry": "Bg", "relative_intensity": null, "raman_active": true, "kinetic_energy": "Mg 47%, O 45%"}, {"frequency_cm-1": 267, "symmetry": "Bu (⊥ b)", "relative_intensity": 4, "raman_active": false, "kinetic_energy": "O 52%, Mg 41%"}, {"frequency_cm-1": 275, "symmetry": "Bu (⊥ b)", "relative_intensity": 0, "raman_active": false, "kinetic_energy": "O 89%"}, {"frequency_cm-1": 276, "symmetry": "Ag", "relative_intensity": null, "raman_active": true, "kinetic_energy": "O 57%, Mg 27%, P 16%"}, {"frequency_cm-1": 281, "symmetry": "Bu (⊥ b)", "relative_intensity": 4, "raman_active": false, "kinetic_energy": "O 58%, Mg 33%"}, {"frequency_cm-1": 281, "symmetry": "Au (∥ b)", "relative_intensity": 0, "raman_active": false, "kinetic_energy": "O 72%, Mg 22%"}, {"frequency_cm-1": 286, "symmetry": "Bg", "relative_intensity": null, "raman_active": true, "kinetic_energy": "O 48%, Mg 42%"}, {"frequency_cm-1": 289, "symmetry": "Bu (⊥ b)", "relative_intensity": 2, "raman_active": false, "kinetic_energy": "O 84%"}, {"frequency_cm-1": 290, "symmetry": "Au (∥ b)", "relative_intensity": 0, "raman_active": false, "kinetic_energy": "O 61%, Mg 22%, P 17%"}, {"frequency_cm-1": 292, "symmetry": "Ag", "relative_intensity": null, "raman_active": true, "kinetic_energy": "O 82%"}, {"frequency_cm-1": 293, "symmetry": "Bg", "relative_intensity": null, "raman_active": true, "kinetic_energy": "O 80%, P 18%"}, {"frequency_cm-1": 294, "symmetry": "Au (∥ b)", "relative_intensity": 0, "raman_active": false, "kinetic_energy": "O 85%"}, {"frequency_cm-1": 301, "symmetry": "Ag", "relative_intensity": null, "raman_active": true, "kinetic_energy": "Mg 47%, O 43%"}, {"frequency_cm-1": 310, "symmetry": "Ag", "relative_intensity": null, "raman_active": true, "kinetic_energy": "O 64%, Mg 26%"}, {"frequency_cm-1": 310, "symmetry": "Au (∥ b)", "relative_intensity": 0, "raman_active": false, "kinetic_energy": "O 66%, Mg 25%"}, {"frequency_cm-1": 311, "symmetry": "Bg", "relative_intensity": null, "raman_active": true, "kinetic_energy": "O 72%"}, {"frequency_cm-1": 320, "symmetry": "Bu (⊥ b)", "relative_intensity": 8, "raman_active": false, "kinetic_energy": "O 65%, Mg 22%"}, {"frequency_cm-1": 322, "symmetry": "Ag", "relative_intensity": null, "raman_active": true, "kinetic_energy": "O 83%"}, {"frequency_cm-1": 325, "symmetry": "Bu (⊥ b)", "relative_intensity": 7, "raman_active": false, "kinetic_energy": "O 64%, Mg 31%"}, {"frequency_cm-1": 328, "symmetry": "Bg", "relative_intensity": null, "raman_active": true, "kinetic_energy": "O 68%, P 16%, Mg 16%"}, {"frequency_cm-1": 329, "symmetry": "Au (∥ b)", "relative_intensity": 1, "raman_active": false, "kinetic_energy": "O 67%, Mg 26%"}, {"frequency_cm-1": 335, "symmetry": "Bg", "relative_intensity": null, "raman_active": true, "kinetic_energy": "O 69%, P 20%"}, {"frequency_cm-1": 338, "symmetry": "Bu (⊥ b)", "relative_intensity": 0, "raman_active": false, "kinetic_energy": "O 89%"}, {"frequency_cm-1": 350, "symmetry": "Au (∥ b)", "relative_intensity": 3, "raman_active": false, "kinetic_energy": "O 59%, Mg 35%"}, {"frequency_cm-1": 350, "symmetry": "Ag", "relative_intensity": null, "raman_active": true, "kinetic_energy": "O 63%, Mg 31%"}, {"frequency_cm-1": 355, "symmetry": "Bg", "relative_intensity": null, "raman_active": true, "kinetic_energy": "O 57%, Mg 33%"}, {"frequency_cm-1": 363, "symmetry": "Bg", "relative_intensity": null, "raman_active": true, "kinetic_energy": "O 74%"}, {"frequency_cm-1": 363, "symmetry": "Bu (⊥ b)", "relative_intensity": 21, "raman_active": false, "kinetic_energy": "Mg 55%, O 37%"}, {"frequency_cm-1": 364, "symmetry": "Ag", "relative_intensity": null, "raman_active": true, "kinetic_energy": "O 69%, Mg 15%, P 15%"}, {"frequency_cm-1": 366, "symmetry": "Au (∥ b)", "relative_intensity": 0, "raman_active": false, "kinetic_energy": "O 72%, Mg 18%"}, {"frequency_cm-1": 378, "symmetry": "Au (∥ b)", "relative_intensity": 5, "raman_active": false, "kinetic_energy": "O 78%"}, {"frequency_cm-1": 387, "symmetry": "Bg", "relative_intensity": null, "raman_active": true, "kinetic_energy": "O 82%"}, {"frequency_cm-1": 388, "symmetry": "Ag", "relative_intensity": null, "raman_active": true, "kinetic_energy": "O 72%, P 15%"}, {"frequency_cm-1": 392, "symmetry": "Bu (⊥ b)", "relative_intensity": 1, "raman_active": false, "kinetic_energy": "O 88%"}, {"frequency_cm-1": 398, "symmetry": "Au (∥ b)", "relative_intensity": 10, "raman_active": false, "kinetic_energy": "O 83%"}, {"frequency_cm-1": 401, "symmetry": "Bu (⊥ b)", "relative_intensity": 0, "raman_active": false, "kinetic_energy": "O 85%"}, {"frequency_cm-1": 403, "symmetry": "Bg", "relative_intensity": null, "raman_active": true, "kinetic_energy": "O 80%"}, {"frequency_cm-1": 407, "symmetry": "Ag", "relative_intensity": null, "raman_active": true, "kinetic_energy": "O 75%, P 18%"}, {"frequency_cm-1": 411, "symmetry": "Ag", "relative_intensity": null, "raman_active": true, "kinetic_energy": "O 82%"}, {"frequency_cm-1": 411, "symmetry": "Bg", "relative_intensity": null, "raman_active": true, "kinetic_energy": "O 66%, P 20%"}, {"frequency_cm-1": 413, "symmetry": "Au (∥ b)", "relative_intensity": 3, "raman_active": false, "kinetic_energy": "O 79%"}, {"frequency_cm-1": 417, "symmetry": "Bg", "relative_intensity": null, "raman_active": true, "kinetic_energy": "O 66%, P 27%"}, {"frequency_cm-1": 419, "symmetry": "Bu (⊥ b)", "relative_intensity": 0, "raman_active": false, "kinetic_energy": "O 80%"}, {"frequency_cm-1": 422, "symmetry": "Ag", "relative_intensity": null, "raman_active": true, "kinetic_energy": "O 68%, P 25%"}, {"frequency_cm-1": 426, "symmetry": "Au (∥ b)", "relative_intensity": 24, "raman_active": false, "kinetic_energy": "O 79%, P 18%"}, {"frequency_cm-1": 431, "symmetry": "Bg", "relative_intensity": null, "raman_active": true, "kinetic_energy": "O 68%, P 23%"}, {"frequency_cm-1": 440, "symmetry": "Ag", "relative_intensity": null, "raman_active": true, "kinetic_energy": "O 66%, P 28%"}, {"frequency_cm-1": 440, "symmetry": "Bu (⊥ b)", "relative_intensity": 7, "raman_active": false, "kinetic_energy": "O 60%, P 39%"}, {"frequency_cm-1": 441, "symmetry": "Au (∥ b)", "relative_intensity": 1, "raman_active": false, "kinetic_energy": "O 65%, P 34%"}, {"frequency_cm-1": 443, "symmetry": "Bg", "relative_intensity": null, "raman_active": true, "kinetic_energy": "O 77%, P 21%"}, {"frequency_cm-1": 451, "symmetry": "Ag", "relative_intensity": null, "raman_active": true, "kinetic_energy": "O 58%, P 36%"}, {"frequency_cm-1": 462, "symmetry": "Ag", "relative_intensity": null, "raman_active": true, "kinetic_energy": "O 67%, P 26%"}, {"frequency_cm-1": 463, "symmetry": "Bu (⊥ b)", "relative_intensity": 16, "raman_active": false, "kinetic_energy": "O 70%, P 28%"}, {"frequency_cm-1": 474, "symmetry": "Bg", "relative_intensity": null, "raman_active": true, "kinetic_energy": "O 75%, P 18%"}, {"frequency_cm-1": 476, "symmetry": "Ag", "relative_intensity": null, "raman_active": true, "kinetic_energy": "O 76%, P 21%"}, {"frequency_cm-1": 477, "symmetry": "Au (∥ b)", "relative_intensity": 15, "raman_active": false, "kinetic_energy": "O 73%, P 26%"}, {"frequency_cm-1": 480, "symmetry": "Bu (⊥ b)", "relative_intensity": 5, "raman_active": false, "kinetic_energy": "O 61%, P 30%"}, {"frequency_cm-1": 483, "symmetry": "Bu (⊥ b)", "relative_intensity": 0, "raman_active": false, "kinetic_energy": "O 68%, P 23%"}, {"frequency_cm-1": 485, "symmetry": "Au (∥ b)", "relative_intensity": 1, "raman_active": false, "kinetic_energy": "O 64%, P 29%"}, {"frequency_cm-1": 487, "symmetry": "Bg", "relative_intensity": null, "raman_active": true, "kinetic_energy": "O 69%, P 25%"}, {"frequency_cm-1": 505, "symmetry": "Bu (⊥ b)", "relative_intensity": 8, "raman_active": false, "kinetic_energy": "O 69%, P 29%"}, {"frequency_cm-1": 505, "symmetry": "Ag", "relative_intensity": null, "raman_active": true, "kinetic_energy": "O 75%, P 21%"}, {"frequency_cm-1": 508, "symmetry": "Au (∥ b)", "relative_intensity": 7, "raman_active": false, "kinetic_energy": "O 67%, P 29%"}, {"frequency_cm-1": 509, "symmetry": "Bu (⊥ b)", "relative_intensity": 0, "raman_active": false, "kinetic_energy": "O 63%, P 33%"}, {"frequency_cm-1": 521, "symmetry": "Au (∥ b)", "relative_intensity": 0, "raman_active": false, "kinetic_energy": "O 74%, P 24%"}, {"frequency_cm-1": 525, "symmetry": "Bu (⊥ b)", "relative_intensity": 1, "raman_active": false, "kinetic_energy": "O 77%, P 22%"}, {"frequency_cm-1": 528, "symmetry": "Ag", "relative_intensity": null, "raman_active": true, "kinetic_energy": "O 70%, P 27%"}, {"frequency_cm-1": 529, "symmetry": "Au (∥ b)", "relative_intensity": 1, "raman_active": false, "kinetic_energy": "O 71%, P 27%"}, {"frequency_cm-1": 539, "symmetry": "Bu (⊥ b)", "relative_intensity": 0, "raman_active": false, "kinetic_energy": "O 75%, P 22%"}, {"frequency_cm-1": 542, "symmetry": "Bg", "relative_intensity": null, "raman_active": true, "kinetic_energy": "O 72%, P 27%"}, {"frequency_cm-1": 549, "symmetry": "Au (∥ b)", "relative_intensity": 1, "raman_active": false, "kinetic_energy": "O 63%, P 35%"}, {"frequency_cm-1": 555, "symmetry": "Bg", "relative_intensity": null, "raman_active": true, "kinetic_energy": "O 64%, P 31%"}, {"frequency_cm-1": 575, "symmetry": "Bg", "relative_intensity": null, "raman_active": true, "kinetic_energy": "O 77%, P 21%"}, {"frequency_cm-1": 581, "symmetry": "Au (∥ b)", "relative_intensity": 0, "raman_active": false, "kinetic_energy": "O 75%, P 21%"}, {"frequency_cm-1": 587, "symmetry": "Ag", "relative_intensity": null, "raman_active": true, "kinetic_energy": "O 68%, P 29%"}, {"frequency_cm-1": 590, "symmetry": "Ag", "relative_intensity": null, "raman_active": true, "kinetic_energy": "O 65%, P 32%"}, {"frequency_cm-1": 593, "symmetry": "Bu (⊥ b)", "relative_intensity": 1, "raman_active": false, "kinetic_energy": "O 63%, P 31%"}, {"frequency_cm-1": 596, "symmetry": "Bg", "relative_intensity": null, "raman_active": true, "kinetic_energy": "O 67%, P 29%"}, {"frequency_cm-1": 626, "symmetry": "Bu (⊥ b)", "relative_intensity": 2, "raman_active": false, "kinetic_energy": "O 57%, P 43%"}, {"frequency_cm-1": 627, "symmetry": "Ag", "relative_intensity": null, "raman_active": true, "kinetic_energy": "O 61%, P 38%"}, {"frequency_cm-1": 647, "symmetry": "Bg", "relative_intensity": null, "raman_active": true, "kinetic_energy": "O 61%, P 39%"}, {"frequency_cm-1": 647, "symmetry": "Au (∥ b)", "relative_intensity": 2, "raman_active": false, "kinetic_energy": "P 53%, O 46%"}, {"frequency_cm-1": 669, "symmetry": "Ag", "relative_intensity": null, "raman_active": true, "kinetic_energy": "O 62%, P 37%"}, {"frequency_cm-1": 680, "symmetry": "Bu (⊥ b)", "relative_intensity": 8, "raman_active": false, "kinetic_energy": "P 57%, O 43%"}, {"frequency_cm-1": 682, "symmetry": "Bg", "relative_intensity": null, "raman_active": true, "kinetic_energy": "P 52%, O 47%"}, {"frequency_cm-1": 685, "symmetry": "Au (∥ b)", "relative_intensity": 6, "raman_active": false, "kinetic_energy": "P 63%, O 37%"}, {"frequency_cm-1": 731, "symmetry": "Bg", "relative_intensity": null, "raman_active": true, "kinetic_energy": "P 64%, O 35%"}, {"frequency_cm-1": 735, "symmetry": "Au (∥ b)", "relative_intensity": 0, "raman_active": false, "kinetic_energy": "P 63%, O 37%"}, {"frequency_cm-1": 741, "symmetry": "Ag", "relative_intensity": null, "raman_active": true, "kinetic_energy": "P 72%, O 28%", "motion": "stretches P–O"}, {"frequency_cm-1": 745, "symmetry": "Bu (⊥ b)", "relative_intensity": 5, "raman_active": false, "kinetic_energy": "P 71%, O 29%", "motion": "stretches P–O"}, {"frequency_cm-1": 755, "symmetry": "Au (∥ b)", "relative_intensity": 5, "raman_active": false, "kinetic_energy": "O 51%, P 48%", "motion": "stretches P–O"}, {"frequency_cm-1": 768, "symmetry": "Bg", "relative_intensity": null, "raman_active": true, "kinetic_energy": "P 60%, O 40%", "motion": "stretches P–O"}, {"frequency_cm-1": 769, "symmetry": "Bu (⊥ b)", "relative_intensity": 10, "raman_active": false, "kinetic_energy": "O 51%, P 49%", "motion": "stretches P–O"}, {"frequency_cm-1": 776, "symmetry": "Ag", "relative_intensity": null, "raman_active": true, "kinetic_energy": "P 57%, O 43%", "motion": "stretches P–O"}, {"frequency_cm-1": 779, "symmetry": "Au (∥ b)", "relative_intensity": 0, "raman_active": false, "kinetic_energy": "P 62%, O 38%"}, {"frequency_cm-1": 779, "symmetry": "Bu (⊥ b)", "relative_intensity": 0, "raman_active": false, "kinetic_energy": "P 57%, O 43%", "motion": "stretches P–O"}, {"frequency_cm-1": 781, "symmetry": "Ag", "relative_intensity": null, "raman_active": true, "kinetic_energy": "P 53%, O 47%", "motion": "stretches P–O"}, {"frequency_cm-1": 782, "symmetry": "Bg", "relative_intensity": null, "raman_active": true, "kinetic_energy": "P 55%, O 45%", "motion": "stretches P–O"}, {"frequency_cm-1": 927, "symmetry": "Au (∥ b)", "relative_intensity": 100, "raman_active": false, "kinetic_energy": "O 85%", "motion": "stretches P–O"}, {"frequency_cm-1": 942, "symmetry": "Ag", "relative_intensity": null, "raman_active": true, "kinetic_energy": "O 71%, P 29%", "motion": "stretches P–O"}, {"frequency_cm-1": 942, "symmetry": "Bg", "relative_intensity": null, "raman_active": true, "kinetic_energy": "O 71%, P 29%", "motion": "stretches P–O"}, {"frequency_cm-1": 957, "symmetry": "Bu (⊥ b)", "relative_intensity": 32, "raman_active": false, "kinetic_energy": "O 74%, P 26%", "motion": "stretches P–O"}, {"frequency_cm-1": 957, "symmetry": "Ag", "relative_intensity": null, "raman_active": true, "kinetic_energy": "O 74%, P 26%", "motion": "stretches P–O"}, {"frequency_cm-1": 1015, "symmetry": "Bu (⊥ b)", "relative_intensity": 38, "raman_active": false, "kinetic_energy": "O 81%, P 19%", "motion": "stretches P–O"}, {"frequency_cm-1": 1018, "symmetry": "Bg", "relative_intensity": null, "raman_active": true, "kinetic_energy": "O 82%, P 18%", "motion": "stretches P–O"}, {"frequency_cm-1": 1028, "symmetry": "Ag", "relative_intensity": null, "raman_active": true, "kinetic_energy": "O 81%, P 19%", "motion": "stretches P–O"}, {"frequency_cm-1": 1046, "symmetry": "Au (∥ b)", "relative_intensity": 3, "raman_active": false, "kinetic_energy": "O 79%, P 21%", "motion": "stretches P–O"}, {"frequency_cm-1": 1053, "symmetry": "Au (∥ b)", "relative_intensity": 6, "raman_active": false, "kinetic_energy": "O 76%, P 24%", "motion": "stretches P–O"}, {"frequency_cm-1": 1061, "symmetry": "Bg", "relative_intensity": null, "raman_active": true, "kinetic_energy": "O 82%, P 18%", "motion": "stretches P–O"}, {"frequency_cm-1": 1063, "symmetry": "Bu (⊥ b)", "relative_intensity": 30, "raman_active": false, "kinetic_energy": "O 77%, P 23%", "motion": "stretches P–O"}, {"frequency_cm-1": 1069, "symmetry": "Bu (⊥ b)", "relative_intensity": 2, "raman_active": false, "kinetic_energy": "O 81%, P 19%", "motion": "stretches P–O"}, {"frequency_cm-1": 1075, "symmetry": "Ag", "relative_intensity": null, "raman_active": true, "kinetic_energy": "O 84%, P 16%", "motion": "stretches P–O"}, {"frequency_cm-1": 1094, "symmetry": "Au (∥ b)", "relative_intensity": 16, "raman_active": false, "kinetic_energy": "O 78%, P 22%", "motion": "stretches P–O"}, {"frequency_cm-1": 1124, "symmetry": "Bg", "relative_intensity": null, "raman_active": true, "kinetic_energy": "O 76%, P 24%", "motion": "stretches P–O"}, {"frequency_cm-1": 1125, "symmetry": "Ag", "relative_intensity": null, "raman_active": true, "kinetic_energy": "O 96%", "motion": "stretches P–O"}, {"frequency_cm-1": 1131, "symmetry": "Bg", "relative_intensity": null, "raman_active": true, "kinetic_energy": "O 91%", "motion": "stretches P–O"}, {"frequency_cm-1": 1133, "symmetry": "Bu (⊥ b)", "relative_intensity": 2, "raman_active": false, "kinetic_energy": "O 93%", "motion": "stretches P–O"}, {"frequency_cm-1": 1139, "symmetry": "Au (∥ b)", "relative_intensity": 1, "raman_active": false, "kinetic_energy": "O 89%", "motion": "stretches P–O"}, {"frequency_cm-1": 1179, "symmetry": "Ag", "relative_intensity": null, "raman_active": true, "kinetic_energy": "O 80%, P 20%", "motion": "stretches P–O"}, {"frequency_cm-1": 1188, "symmetry": "Au (∥ b)", "relative_intensity": 10, "raman_active": false, "kinetic_energy": "O 80%, P 20%", "motion": "stretches P–O"}, {"frequency_cm-1": 1189, "symmetry": "Bg", "relative_intensity": null, "raman_active": true, "kinetic_energy": "O 78%, P 21%", "motion": "stretches P–O"}, {"frequency_cm-1": 1191, "symmetry": "Bu (⊥ b)", "relative_intensity": 8, "raman_active": false, "kinetic_energy": "O 78%, P 22%", "motion": "stretches P–O"}, {"frequency_cm-1": 1201, "symmetry": "Ag", "relative_intensity": null, "raman_active": true, "kinetic_energy": "O 77%, P 23%", "motion": "stretches P–O"}, {"frequency_cm-1": 1204, "symmetry": "Au (∥ b)", "relative_intensity": 0, "raman_active": false, "kinetic_energy": "O 77%, P 23%", "motion": "stretches P–O"}, {"frequency_cm-1": 1207, "symmetry": "Bg", "relative_intensity": null, "raman_active": true, "kinetic_energy": "O 76%, P 23%", "motion": "stretches P–O"}, {"frequency_cm-1": 1209, "symmetry": "Bu (⊥ b)", "relative_intensity": 15, "raman_active": false, "kinetic_energy": "O 76%, P 23%", "motion": "stretches P–O"}, {"frequency_cm-1": 1302, "symmetry": "Au (∥ b)", "relative_intensity": 5, "raman_active": false, "kinetic_energy": "O 60%, P 40%", "motion": "stretches P–O"}, {"frequency_cm-1": 1309, "symmetry": "Bu (⊥ b)", "relative_intensity": 32, "raman_active": false, "kinetic_energy": "O 61%, P 39%", "motion": "stretches P–O"}, {"frequency_cm-1": 1309, "symmetry": "Ag", "relative_intensity": null, "raman_active": true, "kinetic_energy": "O 61%, P 39%", "motion": "stretches P–O"}, {"frequency_cm-1": 1310, "symmetry": "Bg", "relative_intensity": null, "raman_active": true, "kinetic_energy": "O 60%, P 40%", "motion": "stretches P–O"}, {"frequency_cm-1": 1324, "symmetry": "Bu (⊥ b)", "relative_intensity": 18, "raman_active": false, "kinetic_energy": "O 61%, P 39%", "motion": "stretches P–O"}, {"frequency_cm-1": 1324, "symmetry": "Au (∥ b)", "relative_intensity": 0, "raman_active": false, "kinetic_energy": "O 61%, P 39%", "motion": "stretches P–O"}, {"frequency_cm-1": 1332, "symmetry": "Ag", "relative_intensity": null, "raman_active": true, "kinetic_energy": "O 60%, P 40%", "motion": "stretches P–O"}, {"frequency_cm-1": 1332, "symmetry": "Bg", "relative_intensity": null, "raman_active": true, "kinetic_energy": "O 60%, P 40%", "motion": "stretches P–O"}, {"frequency_cm-1": 1344, "symmetry": "Au (∥ b)", "relative_intensity": 0, "raman_active": false, "kinetic_energy": "O 55%, P 45%", "motion": "stretches P–O"}, {"frequency_cm-1": 1344, "symmetry": "Bu (⊥ b)", "relative_intensity": 0, "raman_active": false, "kinetic_energy": "O 55%, P 45%", "motion": "stretches P–O"}, {"frequency_cm-1": 1346, "symmetry": "Ag", "relative_intensity": null, "raman_active": true, "kinetic_energy": "O 56%, P 44%", "motion": "stretches P–O"}, {"frequency_cm-1": 1347, "symmetry": "Bg", "relative_intensity": null, "raman_active": true, "kinetic_energy": "O 56%, P 44%", "motion": "stretches P–O"}, {"frequency_cm-1": 1361, "symmetry": "Au (∥ b)", "relative_intensity": 1, "raman_active": false, "kinetic_energy": "O 55%, P 45%", "motion": "stretches P–O"}, {"frequency_cm-1": 1362, "symmetry": "Bu (⊥ b)", "relative_intensity": 65, "raman_active": false, "kinetic_energy": "O 55%, P 45%", "motion": "stretches P–O"}, {"frequency_cm-1": 1363, "symmetry": "Ag", "relative_intensity": null, "raman_active": true, "kinetic_energy": "O 55%, P 45%", "motion": "stretches P–O"}, {"frequency_cm-1": 1364, "symmetry": "Bg", "relative_intensity": null, "raman_active": true, "kinetic_energy": "O 55%, P 45%", "motion": "stretches P–O"}]}, "ground_state": {"method": "r²SCAN", "program": "dft", "energy_above_hull_meV_per_atom": 0, "magnetic_order": "none"}, "notes_on_the_results": {"notes": ["The Born charges, as means over directions and each element's atoms, are 2.40 for Mg, 3.52 for P and −1.50 for O. A line's dipole needn't follow from the mean Born charges, since their principal values run from 2.83 to 4.25 for P and from −3.48 to −0.79 for O."]}, "run_times": {"this_property": ["r²SCAN DFPT Γ-point phonons, permittivity and Born charges with their ground state (64 atoms, 15 k-points, further k-points of its own for the field's response): 6.0 min on 16 vCPUs (AMD EPYC)."]}}